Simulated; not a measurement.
{"formula": "NbFeSi", "space_group": "P2_1/m", "property": "magnetic ground state among collinear orders", "method": {"name": "r²SCAN", "program": "dft", "known_error": "On metals of V to Ni other than oxides and halides in our tests, it told rightly whether a magnet has a net moment or is an antiferromagnet in 82 of 96, made strong magnets' net moments 14% too large on average, and gave moments to 13 of 22 that have no magnetic order. Its competing phases and elements may have used any of our builds. Put on one zero, their energies agreed within 0.13 meV per atom in nine of ten, but about one magnetic run in fifty ended in another state."}, "notes": ["The moments are spins alone, and a site's is that within a sphere whose radius is about 0.4 of its atom's shortest bond.", "A label such as Nb3 counts that element's sites, in the structure's order.", "r²SCAN puts the magnetic metals Cr, Fe and Co too low in energy beside many of their compounds, so one that has been made can seem unstable, most of all where that element is among its competing phases.", "Plain r²SCAN's moments in the antiferromagnetic metals that we tested were about right where the measured ones are large, but 1 to 2 μB too high where those are about 2 μB or less. Plain r²SCAN also gives moments, small or large, to many metals that have no magnetic order."], "caution": "Some of these results are doubtful; see the notes after them.", "values": {"magnetic_order": "antiferromagnetic", "kind_of_order_is_decided_in_this_method": true, "net_moment_μB_per_formula_unit": 0.0, "site_moments_μB": {"Nb3": [0.08, -0.08], "Fe1": [2.25, -2.25], "Fe2": [2.2, -2.2], "Fe3": [2.21, -2.21], "Si1": [0.04, -0.04]}, "list_of_orders": [{"order": "the ground state's order (spins opposed in none of the Fe1–Fe1 pairs at 2.59 Å, none of the Fe2–Fe2 pairs at 2.69 Å, none of the Fe1–Fe3 pairs at 2.71 Å, all of the Fe1–Fe2 pairs at 4.15 Å, all of the Fe2–Fe3 pairs at 4.21 Å and none at 4.24 Å)", "energy_meV_per_magnetic_atom": -10.6}, {"order": "spins opposed in none of the Fe1–Fe1 pairs at 2.59 Å, none of the Fe2–Fe2 pairs at 2.69 Å, all of the Fe1–Fe3 pairs at 2.71 Å, none of the Fe1–Fe2 pairs at 4.15 Å, all of the Fe2–Fe3 pairs at 4.21 Å and all at 4.24 Å", "energy_meV_per_magnetic_atom": -2.2}, {"order": "spins opposed in none of the Fe1–Fe1 pairs at 2.59 Å, none of the Fe2–Fe2 pairs at 2.69 Å, all of the Fe1–Fe3 pairs at 2.71 Å, all of the Fe1–Fe2 pairs at 4.15 Å, none of the Fe2–Fe3 pairs at 4.21 Å and all at 4.24 Å", "energy_meV_per_magnetic_atom": -1.4}, {"order": "spins opposed in none of the Fe1–Fe1 pairs at 2.59 Å, none of the Fe2–Fe2 pairs at 2.69 Å, none of the Fe1–Fe3 pairs at 2.71 Å, all of the Fe1–Fe2 pairs at 4.15 Å, all of the Fe2–Fe3 pairs at 4.21 Å and all at 4.24 Å", "energy_meV_per_magnetic_atom": 0}, {"order": "spins opposed in all of the Fe1–Fe1 pairs at 2.59 Å, none of the Fe2–Fe2 pairs at 2.69 Å, none of the Fe1–Fe3 pairs at 2.71 Å, all of the Fe1–Fe2 pairs at 4.15 Å, all of the Fe2–Fe3 pairs at 4.21 Å and all at 4.24 Å", "energy_meV_per_magnetic_atom": 20}]}, "structure": {"cell": {"a": 6.433, "b": 3.502, "c": 11.047, "beta": 90.44}, "sites": [["Nb", "2e", 0.0292, 0.25, 0.2136], ["Nb", "2e", 0.5313, 0.25, 0.1169], ["Nb", "2e", 0.6451, 0.25, 0.418], ["Fe", "2e", 0.0084, 0.25, 0.5868], ["Fe", "2e", 0.1342, 0.25, 0.9556], ["Fe", "2e", 0.6384, 0.25, 0.7036], ["Si", "2e", 0.2384, 0.25, 0.4178], ["Si", "2e", 0.2677, 0.25, 0.7501], ["Si", "2e", 0.7632, 0.25, 0.9161]], "relaxed_in": "r²SCAN", "starting_structure": "a calculated one from the Alexandria database"}, "ground_state": {"method": "r²SCAN", "program": "dft", "energy_above_hull_meV_per_atom": 13}, "notes_on_the_results": {"notes": ["By their coarse meshes of k-points, the list's energies can be several meV off.", "The crystal lies 13 meV per atom above another structure of this formula, one from the Materials Project in space group Pnma.", "Spins are parallel out to 3.50 Å, and opposed in all of the Fe1–Fe2 pairs at 4.15 Å and in all of the Fe2–Fe3 pairs at 4.22 Å.", "This is the lowest state found from 52 collinear starts. The list's distances and energies, per Fe, are from rougher runs with fewer k-points, on the structure relaxed from parallel spins. With the two compared states relaxed and with the full k-points, this state lies 14.1 meV per Fe below the state that parallel spins led to. Some spins of a parallel start turned over by themselves, so there is no relaxed parallel state to compare with. The list leaves out further states, from −0.7 up.", "By our own fit to the orders' energies, the couplings compete. So a non-collinear order, which this search leaves out, may be lower."]}}